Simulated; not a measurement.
{"formula": "Si3N4", "space_group": "Fd-3m", "property": "point defect", "of": {"defect": "N vacancy"}, "method": {"name": "DD-RSH-CAM supercell at one k-point, with the atoms held where r²SCAN left them after a search in PBEsol, and corrected for its size", "program": "VASP 6.6.1, with our DFT code for the band gap and the permittivities, and pydefect 0.10.1 for the correction", "known_error": "Seven anion vacancies' levels were 0.2 eV from measured ones on average."}, "notes": ["Charges from +3 to −1 were calculated, in a supercell of 84 atoms whose images lie 9.5 Å apart. There, at one mean-value k-point, away from Γ, VASP relaxed twelve defect structures with PBEsol, and then, with r²SCAN, the best at each charge that the defect held. A relaxation stops, often at its first step in the second functional, once it is predicted to gain under 4 meV more in the first or 8 meV in the second, and that gain is counted. One that runs out of steps may have up to 50 meV left. The size correction (after Kumagai and Oba) uses a static permittivity of 12.0.", "The remaining notes are on the crystal's structure and ground state.", "The gap in r²SCAN is typically 20 to 30% too narrow, by our tests."], "values": {"host_band_gap_eV": 5.39, "stable_charges": [3, 2, 1, 0, -1], "transition_levels": [{"charges": "+3/+2", "above_valence_band_eV": 1.47, "below_conduction_band_eV": 3.92}, {"charges": "+2/+1", "above_valence_band_eV": 1.71, "below_conduction_band_eV": 3.68}, {"charges": "+1/0", "above_valence_band_eV": 4.35, "below_conduction_band_eV": 1.05}, {"charges": "0/-1", "above_valence_band_eV": 4.92, "below_conduction_band_eV": 0.47}]}, "structure": {"origin_choice": 2, "cell": {"a": 7.73}, "sites": [["Si", "8a", 0.125, 0.125, 0.125], ["Si", "16d", 0.5, 0.5, 0.5], ["N", "32e", 0.2574, 0.2574, 0.2574]], "relaxed_in": "r²SCAN", "starting_structure": "a calculated one from the Open Quantum Materials Database"}, "ground_state": {"method": "r²SCAN", "program": "our DFT code", "energy_above_hull_meV_per_atom": 161, "magnetic_order": "none"}, "notes_on_the_results": {"notes": ["VASP then ran DD-RSH-CAM on five of the defect's structures and on the perfect cell, with the atoms held. Those are the states that were stable in r²SCAN or might become so, and the hybrid hasn't tested any other charge. The valence-band top is the perfect cell's highest level, moved by r²SCAN's step from its k-point to the true top, and the gap of 5.4 eV is DD-RSH-CAM's by our DFT code. DD-RSH-CAM's share of exact exchange falls from 100% at short range to 20% at long range, which is the inverse of the crystal's electronic permittivity, and is half way between at 0.3 Å.", "As the Fermi level rises through the gap, the defect's charge goes from +3 to +2, then +1, then 0, then −1. (+3/+2) lies 1.47 eV above the valence-band top and 3.92 eV below the conduction-band bottom. (+2/+1) lies 1.71 eV above the valence-band top and 3.68 eV below the conduction-band bottom. (+1/0) lies 4.35 eV above the valence-band top and 1.05 eV below the conduction-band bottom. (0/−1) lies 4.92 eV above the valence-band top and 0.47 eV below the conduction-band bottom.", "Counting from the valence-band top, the study from r²SCAN's energies, in HSE06's gap of 4.8 eV, has (+3/+2) at 1.08 eV; (+2/+1) at 1.38 eV; (+1/0) at 3.93 eV; (0/−1) at 4.66 eV. That puts (+3/+2) 3.67 eV, (+2/+1) 3.37 eV, (+1/0) 0.82 eV and (0/−1) 0.09 eV below HSE06's conduction-band bottom.", "At a charge of +3, its 4 nearest Si (at first 1.77 to 1.88 Å away) move by 0.2 to 0.5 Å outwards. At a charge of +2, with one unpaired electron and 38% of the atoms' spin on one Si, its 4 nearest Si (at first 1.77 to 1.88 Å away) move about 0.15 Å outwards. At a charge of +1, its 4 nearest Si (at first 1.77 to 1.88 Å away) move about 0.05 Å outwards. At a charge of 0, with one unpaired electron and 41% of the atoms' spin on one Si, its 4 nearest Si (at first 1.77 to 1.88 Å away) move by under 0.05 Å on average. At a charge of −1, its 4 nearest Si (at first 1.77 to 1.88 Å away) move about 0.05 Å inwards.", "The remaining notes are on the crystal's structure and ground state.", "The crystal lies 161 meV per atom above another structure of this formula, a measured one (COD 2102550) in space group P6_3/m."]}, "run_times": {"this_property": ["Our DFT code, r²SCAN DFPT permittivity and Born charges with their ground state (14 atoms, 5×5×5 k-mesh, further k-points of its own for the field's response): 9 s on 4 vCPUs (AMD EPYC).", "Our DFT code, RPA@r²SCAN dielectric matrix at one q-point with its ground state (14 atoms, 4 k-points, 1,037 empty bands, 150 eV screening cutoff): 7 s on 16 vCPUs (AMD EPYC).", "Our DFT code, DD-RSH-CAM single point (14 atoms, 4×4×4 k-mesh): 6 s on 16 vCPUs (AMD EPYC).", "Our DFT code, DD-RSH-CAM's screened stand-in single point with band energies (14 atoms, 4×4×4 k-mesh, bands at 1 k-point): 18 s on 16 vCPUs (Intel Xeon).", "Our DFT code, r²SCAN single point (14 atoms, 5×5×5 k-mesh): 6 s on 4 vCPUs (AMD EPYC).", "Our DFT code, HSE06 single point with band energies (14 atoms, 4×4×4 k-mesh, bands at 1 k-point): 15 s on 16 vCPUs (AMD EPYC).", "Our DFT code, r²SCAN single point with band energies (14 atoms, 6×6×6 k-mesh, bands at 4 k-points): 5 s on 4 vCPUs (AMD EPYC).", "Our DFT code, r²SCAN DFPT Γ-point phonons, permittivity and Born charges with their ground state (14 atoms, 5×5×5 k-mesh, further k-points of its own for the field's response): 12 s on 16 vCPUs (AMD EPYC).", "pydefect, finite-size charge corrections, 18 runs: 2 to 3 s each on 4 vCPUs, summing to 37 s.", "Its runs, timed or not, include those on the perfect crystal, and the semilocal search for the defect's structures."]}}